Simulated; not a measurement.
{"series": "Permittivity and gap: perovskite ATiO₃ with 6 Ca for A in 8 formula units, with its cations in a quasi-random order, stress-free", "what_changes": "A", "about": "These values are gathered from the members' own records, and the series may have further members that aren't given here. A pair of members is compared in the methods that have both. The methods disagree on it if two put it in opposite orders, each by more than any stated margin, and it's otherwise too close to tell if one is within that margin. Signs are counted likewise. A percentage is null where the mean size is within the margin. Agreement between methods doesn't show that they're right.", "quantities": [{"quantity": "1000 over the mean static permittivity", "methods_and_checks": [{"for": ["Ba"], "about": "DFT in VASP at 0 K, in small ordered cells, from structures that the learned potential PET-MAD proposed. Each functional has its own relaxations. A ferroelectric cell's permittivity is that of one frozen domain. So a dopant or strain that makes it more polar can lower it here, and yet raise it at room temperature, by bringing the Curie point nearer. No such permittivity has a check against measurements. Of the checks against measurements that bear on such cells, r²SCAN+rVV10 passed 2 and missed 3, as the members' records say. It missed the check of changes with doping and alloying. A doped cell is one arrangement in one shape of cell, either of which can decide the sign of a change."}, {"for": ["Sr"], "about": "DFT in VASP at 0 K, in small ordered cells, from structures that the learned potential PET-MAD proposed. Each functional has its own relaxations. A ferroelectric cell's permittivity is that of one frozen domain. So a dopant or strain that makes it more polar can lower it here, and yet raise it at room temperature, by bringing the Curie point nearer. No such permittivity has a check against measurements. Of the checks against measurements that bear on such cells, r²SCAN+rVV10 passed 2 and missed 3, as the members' records say. It missed the check of changes with doping and alloying. A doped cell is one arrangement in one shape of cell, either of which can decide the sign of a change. Undoped SrTiO₃ is slightly ferroelectric here in r²SCAN+rVV10 and PBEsol, but not in the LDA, so a change that undoes this can raise its permittivity. The real crystal isn't polar even when cold, because of its ions' quantum motion, which is left out here."}], "members": [{"member": "Ba", "note": "As the cell repeats, its remaining Ba atoms form endless rows of sites under 4 Å apart. Its own record lists a doubt."}, {"member": "Sr", "note": "As the cell repeats, its remaining Sr atoms form endless rows of sites under 4 Å apart. Its own record lists a doubt.", "r²SCAN+rVV10": 8.0}]}, {"quantity": "the permittivity between fields of ±1 MV/cm along the most polarisable axis", "methods_and_checks": ["DFT in VASP at 0 K, in small ordered cells, from structures that the learned potential PET-MAD proposed. Each functional has its own relaxations. Of the checks against measurements that bear on such cells, r²SCAN+rVV10 passed none and missed 1, as the members' records say. A doped cell is one arrangement in one shape of cell, either of which can decide the sign of a change."], "members": [{"member": "Ba", "note": "As the cell repeats, its remaining Ba atoms form endless rows of sites under 4 Å apart. Its own record lists a doubt."}, {"member": "Sr", "note": "As the cell repeats, its remaining Sr atoms form endless rows of sites under 4 Å apart. Its own record lists a doubt."}]}, {"quantity": "the gap, in eV", "methods_and_checks": ["DFT in VASP at 0 K, in small ordered cells, from structures that the learned potential PET-MAD proposed. Each functional has its own relaxations, but for the hybrids and any G₀W₀, which are on the r²SCAN+rVV10 structures. Of the checks against measurements that bear on such cells, HSE06 passed 1 and missed none, as the members' records say. A doped cell is one arrangement in one shape of cell, either of which can decide the sign of a change."], "members": [{"member": "Ba", "note": "As the cell repeats, its remaining Ba atoms form endless rows of sites under 4 Å apart. Its own record lists a doubt.", "r²SCAN+rVV10": 2.58, "PBEsol": 2.2, "LDA": 2.22, "HSE06": 3.73, "dielectric-dependent hybrid": 3.72}, {"member": "Sr", "note": "As the cell repeats, its remaining Sr atoms form endless rows of sites under 4 Å apart. Its own record lists a doubt.", "r²SCAN+rVV10": 2.75, "PBEsol": 2.36, "LDA": 2.36, "HSE06": 3.92, "dielectric-dependent hybrid": 3.9}], "agreement": {"margin": 0.02, "all methods": {"on_each_member's_sign": {"agree": 2, "disagree": 0}, "on_each_pair's_order": {"agree": 1, "disagree": 0}}, "PBEsol against r²SCAN+rVV10": {"on_each_member's_sign": {"agree": 2, "disagree": 0}, "on_each_pair's_order": {"agree": 1, "disagree": 0}, "mean_difference": -0.385, "mean_absolute_difference_as_percent_of_the_mean_size": 14.4, "mean_absolute_difference_in_changes_between_members_as_percent_of_their_mean_size": 5.9}, "LDA against r²SCAN+rVV10": {"on_each_member's_sign": {"agree": 2, "disagree": 0}, "on_each_pair's_order": {"agree": 1, "disagree": 0}, "mean_difference": -0.375, "mean_absolute_difference_as_percent_of_the_mean_size": 14.1, "mean_absolute_difference_in_changes_between_members_as_percent_of_their_mean_size": 17.6}, "HSE06 against r²SCAN+rVV10": {"on_each_member's_sign": {"agree": 2, "disagree": 0}, "on_each_pair's_order": {"agree": 1, "disagree": 0}, "mean_difference": 1.16, "mean_absolute_difference_as_percent_of_the_mean_size": 43.5, "mean_absolute_difference_in_changes_between_members_as_percent_of_their_mean_size": 11.8}, "dielectric-dependent hybrid against r²SCAN+rVV10": {"on_each_member's_sign": {"agree": 2, "disagree": 0}, "on_each_pair's_order": {"agree": 1, "disagree": 0}, "mean_difference": 1.15, "mean_absolute_difference_as_percent_of_the_mean_size": 43.0, "mean_absolute_difference_in_changes_between_members_as_percent_of_their_mean_size": 5.9}}}]}